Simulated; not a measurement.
{"formula": "VO(AsO4)", "space_group": "P2_1/c", "property": "band gap under pressure", "method": {"name": "r²SCAN, from cells of slightly less and more volume with the shape and atoms relaxed, at 0 K", "program": "dft", "known_error": "In our tests of r²SCAN on nine mostly stiff crystals without moments, the gap's dE/d ln V was on average 1.0 eV from the measured one and its dE/dP 7 meV per GPa, though a soft crystal's error per GPa can be many times that."}, "notes": ["The remaining notes are on the crystal's structure and ground state.", "The crystal lies 7 meV per atom above another structure of this formula, one built by analogy with a form of VPO₅, in space group Cc.", "A real form can lie above another if it is made at high pressure or temperature. DFT can also misrank two forms, as r²SCAN puts rutile above anatase, and hcp Co above bcc.", "In our tests on thirteen oxides of pentavalent V, the gap in r²SCAN was from 13% narrower than the measured one to 30% wider, and more often wider."], "caution": "Some of these results are doubtful; see the notes after them.", "structure": {"cell": {"a": 6.329, "b": 8.477, "c": 8.95, "beta": 134.82}, "sites": [["V", "4e", 0.1228, 0.1769, 0.157], ["As", "4e", 0.3781, 0.7478, 0.8434], ["O", "4e", 0.1099, 0.14, 0.6408], ["O", "4e", 0.128, 0.6211, 0.64], ["O", "4e", 0.2163, 0.6344, 0.3905], ["O", "4e", 0.3514, 0.1388, 0.4414], ["O", "4e", 0.4638, 0.1358, 0.2084]], "relaxed_in": "r²SCAN", "starting_structure": "a measured one from the Crystallography Open Database"}, "values": {"gap_slope_with_pressure_meV_per_GPa": null, "gap_slope_with_log_volume_eV": null, "least_direct_gap_slope_with_log_volume_eV": -0.58, "hydrostatic_bulk_modulus_GPa": null}, "ground_state": {"method": "r²SCAN", "program": "dft", "energy_above_hull_meV_per_atom": 7, "band_gap_eV": 2.64, "magnetic_order": "none"}, "notes_on_the_results": {"notes": ["With 2% less and more volume (steps of 0.02 in ln V), and the shape and atoms relaxed, the pressure changes by +0.76 and −0.58 GPa, which is a bulk modulus of 33.6 GPa. Each 1% of volume changes a by 0.13%, b by 0.79% and c by 0.11%, and the angles too. Since layers, chains and molecules are too easily squeezed without dispersion forces, that modulus can't be trusted, and nor can a slope per GPa, so neither counts as a result.", "The r²SCAN gap changes by +20 meV when squeezed and by −40 meV when stretched. Those make no single slope, as the top of the valence bands moves to another k-point when squeezed. The squeezed side alone gives a dE/d ln V of −1.02 eV and the stretched side −1.98, and neither counts as a result.", "The least direct gap changes by +14 meV when squeezed and by −10 meV when stretched, so its dE/d ln V is −0.58 eV and its dE/dP is 17.3 meV per GPa.", "A slope of under 1 eV in the volume is within the method's error, so even its sign is unsure."]}, "run_times": {"this_property": ["r²SCAN relaxation in a fixed cell, 9 runs (28 atoms, 108 k-points): from 17 s (1 step) to 97 s (5 steps) on 16 vCPUs, summing to 5.4 min.", "r²SCAN single point with band energies, 3 runs (28 atoms, 36 k-points): from 10 s (bands at 56 k-points) to 13 s (bands at 55 k-points) on 16 vCPUs (AMD EPYC), summing to 35 s.", "Together these used 95 vCPU-minutes."]}}